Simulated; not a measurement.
{"material": "YGa₂ on ZnSe(001)", "family": "metallic compounds on III–V and II–VI semiconductors", "design": {"semiconductor": "ZnSe", "face": "(001)", "contact": "YGa2"}, "name": "YGa₂ on ZnSe(001)", "semiconductor": "ZnSe", "semiconductor_face": "(001)", "contact": "YGa2", "contact_structure": "relaxed from COD 1523117", "contact_space_group": "P6/mmm", "spin": "none, so any magnetic order is left out", "terminating_element": null, "segregated_element": null, "method": "Periodic cells of alternating semiconductor and contact, each with two interfaces and its own orientation of the contact, which takes the strain. The learned potential PET-MAD chose each cell's endings and arrangement. Our DFT code then relaxed all but the semiconductor's middle in r²SCAN (PAW, 480 eV). A barrier joins r²SCAN's Fermi level to the bulk's HSE06 band edges through the electrostatic potential in that middle, with spin–orbit coupling in the valence edge. It and the interface energy are means of the cell's two interfaces. The interface energy is against the bulk semiconductor and the strained contact, whose strain energy is the learned potential's, at the chemical potentials given, and against the pure element for any added atoms. A relaxation has settled once its forces are under 0.12 eV/Å and the next step promises under 0.03 eV, or once they are under 0.35 eV/Å and two steps have gained under 0.03 eV.", "check_against_measurements": {"summary": "This method failed its comparison with measurements on such contacts. Against 47 published barriers of cleanly laid contacts on III–V crystals, nearly all pure metals and two on an antimony-covered face, it was 0.30 eV off (root mean square), and 0.19 eV too low on average. The difference between two contacts on one crystal was 0.22 eV off, which is worse than the 0.17 eV of predicting none, though the difference between two semiconductors under one metal did beat that. These compounds, the ordered alloys and interface energies are unchecked. So these values are this method's, and aren't known to be a real contact's.", "properties": {}}, "notes": ["every interface is clean and at 0 K; the search lets the outer 3 to 4 Å of each crystal mix, which for a reactive metal can take up most or all of the contact, as that may be only 11 Å thick", "the search is short and can miss the lowest arrangement, and the barriers have no image lowering or band bending", "the k-mesh is shifted to leave out the zone's centre, so states at a band's very edge aren't sampled; a negative barrier means that the Fermi level lies in the band, and its size is rough", "VASP supplied the band edges' small steps from the k-mesh to the true extrema, and the spin–orbit shift", "the comparison with measurements above has no II–VI crystal; in a separate one, electron barriers on ZnS, ZnTe and CdTe were nearly 0.4 eV too low"], "caution": "Some of these results are doubtful; see the notes after them.", "electron_barrier_eV": 0.71, "hole_barrier_eV": 1.58, "hse06_band_gap_eV": 2.29, "interface_energy_J_per_m2": -0.32, "values_are": "means over the cells", "cells_without_a_result": 0, "barrier_standard_error_eV": 0.42, "barrier_standard_error_is": "from these cells' scatter", "chemical_potentials_against_the_elements_eV": {"Zn": -0.85, "Se": -0.85, "Y": -1.18, "Ga": -0.59}, "cells": [{"contact_face": "(10-10)", "contact_strains_percent": [-3.1, -4.0], "area_angstrom2": 64.2, "formula": "Ga24Se36Y16Zn32", "electron_barrier_eV": 1.13, "hole_barrier_eV": 1.16, "interface_energy_J_per_m2": -0.42, "k_mesh": [4, 4, 1], "largest_force_eV_per_angstrom": 0.05, "relaxation_settled": true, "thickest_mixed_layer_angstrom": 0.0, "contact_atoms": 40, "contact_atoms_over_3.6_angstrom_from_the_semiconductors": 32, "structure_from_the_learned_potential": {"lattice_angstrom": [[8.015, 0.0, 0.0], [0.0, 8.015, 0.0], [-2.008, 0.018, 37.971]], "species": ["Ga", "Ga", "Ga", "Ga", "Ga", "Ga", "Ga", "Ga", "Y", "Y", "Y", "Y", "Se", "Se", "Se", "Se", "Zn", "Zn", "Zn", "Zn", "Se", "Se", "Se", "Se", "Zn", "Zn", "Zn", "Zn", "Se", "Se", "Se", "Se", "Zn", "Zn", "Zn", "Zn", "Se", "Se", "Se", "Se", "Zn", "Zn", "Zn", "Zn", "Se", "Se", "Se", "Se", "Zn", "Zn", "Zn", "Zn", "Se", "Se", "Se", "Se", "Zn", "Zn", "Zn", "Zn", "Se", "Se", "Se", "Se", "Zn", "Zn", "Zn", "Zn", "Se", "Se", "Se", "Se", "Zn", "Zn", "Zn", "Zn", "Se", "Se", "Se", "Se", "Y", "Y", "Y", "Y", "Ga", "Ga", "Ga", "Ga", "Ga", "Ga", "Ga", "Ga", "Y", "Y", "Y", "Y", "Ga", "Ga", "Ga", "Ga", "Ga", "Ga", "Ga", "Ga", "Y", "Y", "Y", "Y"], "cartesian_positions_angstrom": [[1.99, 8.006, -15.91], [5.997, 8.006, -15.91], [1.99, 3.999, -15.91], [5.996, 3.999, -15.91], [6.015, 1.995, -14.549], [2.008, 1.995, -14.549], [2.008, 6.003, -14.549], [6.016, 6.003, -14.549], [8.018, 8.009, -13.402], [4.011, 4.002, -13.402], [4.011, 8.009, -13.402], [8.018, 4.002, -13.402], [4.01, 6.009, -11.341], [0.002, 6.009, -11.341], [4.009, 2.002, -11.341], [0.002, 2.002, -11.341], [6.012, 6.012, -9.926], [2.005, 6.012, -9.926], [6.012, 2.004, -9.926], [2.005, 2.004, -9.926], [2.006, 8.015, -8.502], [6.013, 4.008, -8.503], [2.006, 4.008, -8.502], [6.013, 0.0, -8.503], [4.01, 0.001, -7.087], [8.017, 4.008, -7.087], [4.01, 4.008, -7.087], [0.002, 0.001, -7.087], [4.007, 6.011, -5.668], [4.007, 2.004, -5.668], [0.0, 6.011, -5.668], [0.0, 2.004, -5.668], [6.011, 2.004, -4.25], [6.011, 6.011, -4.25], [2.004, 2.004, -4.25], [2.004, 6.011, -4.25], [6.011, 4.007, -2.834], [6.011, 8.014, -2.834], [2.004, 4.007, -2.834], [2.004, 8.014, -2.834], [0.0, 8.014, -1.417], [0.0, 4.007, -1.417], [4.007, 8.014, -1.417], [4.007, 4.007, -1.417], [0.0, 2.004, 0.0], [0.0, 6.011, 0.0], [4.007, 2.004, 0.0], [4.007, 6.011, 0.0], [2.004, 6.011, 1.417], [2.004, 2.004, 1.417], [6.011, 6.011, 1.417], [6.011, 2.004, 1.417], [2.004, 8.014, 2.834], [2.004, 4.007, 2.834], [6.011, 8.014, 2.834], [6.011, 4.007, 2.834], [4.007, 4.007, 4.25], [4.007, 8.014, 4.25], [0.0, 4.007, 4.25], [0.0, 0.0, 4.25], [4.006, 6.011, 5.669], [4.006, 2.003, 5.669], [-0.003, 6.011, 5.669], [-0.003, 2.003, 5.669], [6.009, 6.011, 7.087], [2.002, 2.003, 7.086], [6.009, 2.003, 7.087], [2.002, 6.01, 7.086], [6.008, 4.007, 8.504], [6.008, -0.001, 8.504], [2.001, 4.007, 8.503], [2.001, -0.001, 8.503], [-0.002, 4.006, 9.924], [-0.002, -0.002, 9.924], [4.004, 4.006, 9.924], [4.004, -0.002, 9.924], [8.006, 6.01, 11.34], [3.999, 2.002, 11.34], [8.006, 2.002, 11.34], [3.999, 6.01, 11.34], [6.005, 2.015, 13.386], [1.998, 6.022, 13.386], [6.005, 6.022, 13.387], [1.998, 2.015, 13.387], [4.0, 4.015, 14.513], [-0.007, 0.008, 14.513], [8.007, 4.015, 14.513], [4.0, 0.008, 14.513], [3.995, 2.012, 15.881], [8.002, 2.012, 15.881], [3.994, 6.019, 15.881], [8.001, 6.019, 15.881], [6.002, 0.009, 17.089], [6.003, 4.016, 17.089], [1.995, 0.009, 17.089], [1.995, 4.016, 17.089], [8.003, 6.021, 18.328], [8.002, 2.014, 18.328], [3.996, 6.021, 18.328], [3.995, 2.014, 18.328], [8.003, 0.01, 19.615], [8.003, 4.018, 19.614], [3.996, 0.01, 19.614], [3.996, 4.018, 19.615], [6.002, 2.012, 20.851], [6.002, 6.02, 20.851], [1.995, 2.012, 20.851], [1.995, 6.02, 20.851]]}, "structure_relaxed_in_r2scan": {"lattice_angstrom": [[8.015, 0.0, 0.0], [0.0, 8.015, 0.0], [-2.008, 0.015, 37.995]], "species": ["Ga", "Ga", "Ga", "Ga", "Ga", "Ga", "Ga", "Ga", "Y", "Y", "Y", "Y", "Se", "Se", "Se", "Se", "Zn", "Zn", "Zn", "Zn", "Se", "Se", "Se", "Se", "Zn", "Zn", "Zn", "Zn", "Se", "Se", "Se", "Se", "Zn", "Zn", "Zn", "Zn", "Se", "Se", "Se", "Se", "Zn", "Zn", "Zn", "Zn", "Se", "Se", "Se", "Se", "Zn", "Zn", "Zn", "Zn", "Se", "Se", "Se", "Se", "Zn", "Zn", "Zn", "Zn", "Se", "Se", "Se", "Se", "Zn", "Zn", "Zn", "Zn", "Se", "Se", "Se", "Se", "Zn", "Zn", "Zn", "Zn", "Se", "Se", "Se", "Se", "Y", "Y", "Y", "Y", "Ga", "Ga", "Ga", "Ga", "Ga", "Ga", "Ga", "Ga", "Y", "Y", "Y", "Y", "Ga", "Ga", "Ga", "Ga", "Ga", "Ga", "Ga", "Ga", "Y", "Y", "Y", "Y"], "cartesian_positions_angstrom": [[1.998, 8.009, -15.917], [6.006, 8.009, -15.917], [1.998, 4.001, -15.917], [6.006, 4.001, -15.917], [6.012, 1.998, -14.582], [2.004, 1.998, -14.582], [2.004, 6.005, -14.582], [6.011, 6.005, -14.582], [8.012, 8.01, -13.384], [4.005, 4.003, -13.384], [4.005, 8.01, -13.384], [8.012, 4.003, -13.384], [4.01, 6.007, -11.346], [0.003, 6.007, -11.346], [4.01, 1.999, -11.346], [0.003, 2.0, -11.346], [6.014, 6.01, -9.917], [2.007, 6.009, -9.917], [6.014, 2.002, -9.917], [2.006, 2.002, -9.917], [2.006, 8.013, -8.502], [6.013, 4.006, -8.502], [2.006, 4.006, -8.502], [6.013, -0.001, -8.502], [4.009, -0.001, -7.084], [8.017, 4.006, -7.084], [4.009, 4.006, -7.084], [0.002, -0.001, -7.084], [4.008, 6.01, -5.669], [4.008, 2.003, -5.669], [0.0, 6.01, -5.669], [0.0, 2.003, -5.669], [6.011, 2.004, -4.25], [6.011, 6.011, -4.25], [2.004, 2.004, -4.25], [2.004, 6.011, -4.25], [6.011, 4.007, -2.834], [6.011, 8.014, -2.834], [2.004, 4.007, -2.834], [2.004, 8.014, -2.834], [0.0, 8.014, -1.417], [0.0, 4.007, -1.417], [4.007, 8.014, -1.417], [4.007, 4.007, -1.417], [0.0, 2.004, 0.0], [0.0, 6.011, 0.0], [4.007, 2.004, 0.0], [4.007, 6.011, 0.0], [2.004, 6.011, 1.417], [2.004, 2.004, 1.417], [6.011, 6.011, 1.417], [6.011, 2.004, 1.417], [2.004, 8.014, 2.834], [2.004, 4.007, 2.834], [6.011, 8.014, 2.834], [6.011, 4.007, 2.834], [4.007, 4.007, 4.25], [4.007, 8.014, 4.25], [0.0, 4.007, 4.25], [0.0, 0.0, 4.25], [4.005, 6.011, 5.668], [4.005, 2.004, 5.668], [-0.002, 6.011, 5.668], [-0.002, 2.004, 5.668], [6.009, 6.012, 7.081], [2.001, 2.005, 7.082], [6.009, 2.005, 7.081], [2.001, 6.012, 7.082], [6.008, 4.009, 8.498], [6.008, 0.001, 8.498], [2.001, 4.008, 8.499], [2.0, 0.001, 8.499], [-0.003, 4.009, 9.915], [-0.003, 0.002, 9.915], [4.004, 4.009, 9.915], [4.004, 0.002, 9.915], [8.008, 6.013, 11.339], [4.001, 2.006, 11.339], [8.008, 2.006, 11.339], [4.001, 6.013, 11.339], [6.003, 2.01, 13.376], [1.996, 6.017, 13.376], [6.003, 6.017, 13.376], [1.996, 2.01, 13.376], [4.002, 4.014, 14.549], [-0.005, 0.007, 14.549], [8.009, 4.014, 14.549], [4.002, 0.007, 14.549], [3.999, 2.011, 15.871], [8.006, 2.011, 15.871], [3.999, 6.018, 15.871], [8.006, 6.018, 15.871], [6.002, 0.008, 17.139], [6.002, 4.015, 17.139], [1.995, 0.008, 17.139], [1.995, 4.015, 17.139], [8.007, 6.019, 18.327], [8.007, 2.012, 18.327], [4.0, 6.019, 18.327], [4.0, 2.012, 18.327], [8.005, 0.008, 19.61], [8.005, 4.016, 19.61], [3.998, 0.008, 19.61], [3.998, 4.016, 19.61], [6.002, 2.012, 20.831], [6.002, 6.02, 20.831], [1.995, 2.012, 20.831], [1.995, 6.02, 20.831]]}}, {"contact_face": "(10-10)", "contact_strains_percent": [-3.1, -4.0], "area_angstrom2": 80.3, "formula": "Ga30Se46Y22Zn40", "electron_barrier_eV": 0.29, "hole_barrier_eV": 2.0, "interface_energy_J_per_m2": -0.23, "rough_electron_barriers_at_the_semiconductors_upper_and_lower_faces_from_the_field_in_its_middle_eV": [0.19, 0.39], "k_mesh": [4, 4, 1], "largest_force_eV_per_angstrom": 0.03, "relaxation_settled": true, "thickest_mixed_layer_angstrom": 2.4, "contact_atoms": 52, "contact_atoms_over_3.6_angstrom_from_the_semiconductors": 37, "structure_from_the_learned_potential": {"lattice_angstrom": [[4.007, 8.015, 0.0], [-8.015, 4.007, 0.0], [4.335, -0.666, 38.908]], "species": ["Ga", "Ga", "Ga", "Ga", "Ga", "Ga", "Ga", "Ga", "Ga", "Ga", "Y", "Y", "Y", "Y", "Y", "Se", "Zn", "Se", "Se", "Se", "Se", "Se", "Y", "Zn", "Zn", "Zn", "Zn", "Se", "Se", "Se", "Se", "Se", "Zn", "Zn", "Zn", "Zn", "Zn", "Se", "Se", "Se", "Se", "Se", "Zn", "Zn", "Zn", "Zn", "Zn", "Se", "Se", "Se", "Se", "Se", "Zn", "Zn", "Zn", "Zn", "Zn", "Se", "Se", "Se", "Se", "Se", "Zn", "Zn", "Zn", "Zn", "Zn", "Se", "Se", "Se", "Se", "Se", "Zn", "Zn", "Zn", "Zn", "Zn", "Se", "Se", "Se", "Se", "Se", "Zn", "Zn", "Zn", "Zn", "Zn", "Se", "Se", "Se", "Se", "Se", "Zn", "Zn", "Zn", "Zn", "Zn", "Se", "Se", "Se", "Se", "Se", "Y", "Y", "Y", "Y", "Y", "Y", "Ga", "Ga", "Ga", "Ga", "Ga", "Ga", "Ga", "Ga", "Ga", "Ga", "Y", "Y", "Y", "Y", "Y", "Ga", "Ga", "Ga", "Ga", "Ga", "Ga", "Ga", "Ga", "Ga", "Ga", "Y", "Y", "Y", "Y", "Y"], "cartesian_positions_angstrom": [[-1.501, 6.252, -16.567], [-4.808, 3.95, -16.6], [1.789, 8.593, -16.558], [0.874, 3.074, -16.495], [-3.951, 9.53, -16.48], [-3.471, 2.3, -15.545], [-2.678, 7.869, -15.203], [-0.318, 4.716, -15.133], [-5.963, 5.466, -15.084], [2.922, 7.108, -14.994], [0.133, 7.55, -14.221], [-3.157, 5.0, -14.227], [-2.269, 10.691, -14.192], [-5.534, 8.237, -14.136], [-0.706, 1.998, -13.933], [-3.596, 2.343, -13.111], [-2.666, 7.591, -12.677], [0.868, 3.726, -11.904], [-3.475, 9.676, -11.759], [-3.869, 5.728, -11.538], [-0.444, 7.302, -11.448], [-0.749, 0.64, -11.479], [1.938, 6.182, -10.638], [-5.959, 6.282, -10.303], [-2.014, 6.04, -9.986], [-1.666, 1.888, -9.726], [-2.297, 9.96, -9.648], [-5.925, 8.104, -8.578], [-6.021, 4.127, -8.708], [-1.93, 3.995, -8.617], [-2.053, 7.953, -8.382], [1.938, 7.936, -8.351], [-4.03, 4.012, -7.198], [0.082, 4.006, -7.137], [-7.966, 4.019, -7.096], [-4.07, 8.017, -6.997], [-0.038, 8.012, -6.956], [-0.008, 10.079, -5.693], [-4.013, 5.964, -5.696], [-3.995, 10.047, -5.661], [0.015, 2.019, -5.704], [-0.009, 5.963, -5.66], [2.004, 6.011, -4.25], [-2.004, 2.004, -4.25], [-2.004, 6.011, -4.25], [-2.004, 10.018, -4.25], [-6.011, 6.011, -4.25], [2.004, 8.014, -2.834], [-2.004, 4.007, -2.834], [-2.004, 8.014, -2.834], [-6.011, 4.007, -2.834], [-6.011, 8.014, -2.834], [-4.007, 8.014, -1.417], [0.0, 0.0, -1.417], [0.0, 4.007, -1.417], [0.0, 8.014, -1.417], [-4.007, 4.007, -1.417], [-4.007, 10.018, 0.0], [0.0, 2.004, 0.0], [0.0, 6.011, 0.0], [0.0, 10.018, 0.0], [-4.007, 6.011, 0.0], [-2.004, 6.011, 1.417], [-2.004, 10.018, 1.417], [-6.011, 6.011, 1.417], [2.004, 6.011, 1.417], [-2.004, 2.004, 1.417], [-2.004, 8.014, 2.834], [-6.011, 4.007, 2.834], [-6.011, 8.014, 2.834], [2.004, 8.014, 2.834], [-2.004, 4.007, 2.834], [0.0, 4.007, 4.25], [0.0, 8.014, 4.25], [-4.007, 4.007, 4.25], [-4.007, 8.014, 4.25], [0.0, 0.0, 4.25], [-0.003, 6.011, 5.679], [-0.036, 10.025, 5.681], [-4.002, 6.01, 5.7], [-4.017, 10.019, 5.7], [0.033, 1.996, 5.682], [-2.005, 2.002, 6.997], [-1.992, 6.072, 7.087], [1.988, 5.948, 7.086], [-5.99, 6.036, 7.111], [-2.027, 9.991, 7.111], [1.85, 8.021, 8.427], [-1.858, 3.996, 8.424], [-6.015, 4.005, 8.569], [-5.982, 7.989, 8.584], [-2.035, 8.039, 8.585], [3.756, 8.03, 9.781], [-3.763, 3.984, 9.778], [-0.043, 8.01, 10.004], [0.039, 4.006, 9.996], [-4.008, 8.018, 10.034], [-0.012, 6.006, 11.302], [-3.982, 2.087, 11.442], [-0.033, 1.919, 11.437], [-4.067, 10.112, 11.469], [-3.952, 5.918, 11.46], [-6.013, 4.01, 11.574], [3.136, 8.364, 13.798], [-5.603, 6.855, 13.803], [-2.383, 9.185, 13.801], [-3.114, 3.668, 13.794], [0.015, 6.018, 13.995], [-6.0, 4.012, 14.644], [0.432, 8.824, 14.83], [-0.409, 3.21, 14.833], [2.808, 5.581, 14.88], [-2.782, 6.452, 14.87], [-7.195, 5.586, 16.144], [-0.79, 10.456, 16.148], [-3.988, 8.02, 16.245], [1.635, 7.231, 16.258], [-1.608, 4.815, 16.257], [-1.992, 2.013, 17.396], [-4.403, 5.222, 17.384], [1.214, 4.401, 17.433], [-1.183, 7.635, 17.44], [-3.583, 10.816, 17.387], [-0.782, 10.436, 18.622], [0.813, 1.582, 18.613], [-1.615, 4.811, 18.671], [-3.991, 8.017, 18.674], [1.624, 7.242, 18.675], [0.41, 8.839, 19.96], [-5.992, 4.015, 19.924], [-0.371, 3.205, 19.895], [-2.775, 6.425, 19.964], [2.818, 5.631, 19.925], [3.205, 8.401, 21.158], [-3.187, 3.612, 21.131], [-5.574, 6.842, 21.114], [0.009, 6.036, 21.176], [-2.389, 9.202, 21.179]]}, "structure_relaxed_in_r2scan": {"lattice_angstrom": [[4.007, 8.015, 0.0], [-8.015, 4.007, 0.0], [4.366, -0.665, 38.915]], "species": ["Ga", "Ga", "Ga", "Ga", "Ga", "Ga", "Ga", "Ga", "Ga", "Ga", "Y", "Y", "Y", "Y", "Y", "Se", "Zn", "Se", "Se", "Se", "Se", "Se", "Y", "Zn", "Zn", "Zn", "Zn", "Se", "Se", "Se", "Se", "Se", "Zn", "Zn", "Zn", "Zn", "Zn", "Se", "Se", "Se", "Se", "Se", "Zn", "Zn", "Zn", "Zn", "Zn", "Se", "Se", "Se", "Se", "Se", "Zn", "Zn", "Zn", "Zn", "Zn", "Se", "Se", "Se", "Se", "Se", "Zn", "Zn", "Zn", "Zn", "Zn", "Se", "Se", "Se", "Se", "Se", "Zn", "Zn", "Zn", "Zn", "Zn", "Se", "Se", "Se", "Se", "Se", "Zn", "Zn", "Zn", "Zn", "Zn", "Se", "Se", "Se", "Se", "Se", "Zn", "Zn", "Zn", "Zn", "Zn", "Se", "Se", "Se", "Se", "Se", "Y", "Y", "Y", "Y", "Y", "Y", "Ga", "Ga", "Ga", "Ga", "Ga", "Ga", "Ga", "Ga", "Ga", "Ga", "Y", "Y", "Y", "Y", "Y", "Ga", "Ga", "Ga", "Ga", "Ga", "Ga", "Ga", "Ga", "Ga", "Ga", "Y", "Y", "Y", "Y", "Y"], "cartesian_positions_angstrom": [[-1.544, 6.268, -16.582], [-4.85, 3.93, -16.602], [1.781, 8.616, -16.565], [0.843, 3.065, -16.532], [-3.983, 9.532, -16.496], [-3.512, 2.288, -15.551], [-2.706, 7.879, -15.19], [-0.411, 4.679, -15.188], [-6.009, 5.452, -15.113], [2.882, 7.108, -15.016], [0.088, 7.518, -14.253], [-3.202, 5.01, -14.247], [-2.3, 10.674, -14.196], [-5.591, 8.248, -14.23], [-0.706, 2.003, -13.913], [-3.578, 2.31, -13.117], [-2.687, 7.587, -12.672], [0.857, 3.834, -11.939], [-3.422, 9.673, -11.698], [-3.861, 5.702, -11.5], [-0.429, 7.342, -11.428], [-0.604, 0.729, -11.384], [1.993, 6.248, -10.685], [-5.986, 6.344, -10.4], [-1.992, 6.058, -9.996], [-1.636, 1.905, -9.665], [-2.259, 9.959, -9.608], [-5.944, 8.101, -8.589], [-6.0, 4.128, -8.665], [-1.928, 4.017, -8.581], [-2.048, 7.944, -8.344], [1.947, 7.924, -8.32], [-4.031, 4.008, -7.185], [0.092, 4.001, -7.142], [-7.943, 4.007, -7.099], [-4.095, 8.009, -7.014], [-0.034, 8.002, -6.943], [-0.004, 10.069, -5.668], [-4.014, 5.97, -5.673], [-3.998, 10.034, -5.646], [0.016, 2.013, -5.687], [-0.005, 5.952, -5.637], [2.004, 6.011, -4.25], [-2.004, 2.004, -4.25], [-2.004, 6.011, -4.25], [-2.004, 10.018, -4.25], [-6.011, 6.011, -4.25], [2.004, 8.014, -2.834], [-2.004, 4.007, -2.834], [-2.004, 8.014, -2.834], [-6.011, 4.007, -2.834], [-6.011, 8.014, -2.834], [-4.007, 8.014, -1.417], [0.0, 0.0, -1.417], [0.0, 4.007, -1.417], [0.0, 8.014, -1.417], [-4.007, 4.007, -1.417], [-4.007, 10.018, 0.0], [0.0, 2.004, 0.0], [0.0, 6.011, 0.0], [0.0, 10.018, 0.0], [-4.007, 6.011, 0.0], [-2.004, 6.011, 1.417], [-2.004, 10.018, 1.417], [-6.011, 6.011, 1.417], [2.004, 6.011, 1.417], [-2.004, 2.004, 1.417], [-2.004, 8.014, 2.834], [-6.011, 4.007, 2.834], [-6.011, 8.014, 2.834], [2.004, 8.014, 2.834], [-2.004, 4.007, 2.834], [0.0, 4.007, 4.25], [0.0, 8.014, 4.25], [-4.007, 4.007, 4.25], [-4.007, 8.014, 4.25], [0.0, 0.0, 4.25], [-0.002, 6.011, 5.656], [-0.034, 10.022, 5.661], [-3.998, 6.012, 5.68], [-4.021, 10.017, 5.68], [0.029, 1.999, 5.662], [-2.006, 2.003, 7.005], [-1.988, 6.068, 7.089], [1.983, 5.953, 7.09], [-5.992, 6.025, 7.109], [-2.028, 10.004, 7.109], [1.849, 8.021, 8.414], [-1.86, 3.999, 8.414], [-6.017, 4.007, 8.526], [-5.99, 7.992, 8.554], [-2.03, 8.037, 8.552], [3.764, 8.005, 9.779], [-3.778, 4.01, 9.775], [-0.053, 8.027, 10.019], [0.043, 3.995, 10.016], [-4.01, 8.015, 10.014], [-0.013, 6.01, 11.297], [-3.956, 2.117, 11.412], [-0.062, 1.893, 11.408], [-4.043, 10.077, 11.427], [-3.978, 5.948, 11.425], [-6.016, 4.01, 11.664], [3.132, 8.386, 13.851], [-5.591, 6.862, 13.851], [-2.402, 9.179, 13.852], [-3.119, 3.657, 13.844], [0.01, 6.026, 14.017], [-6.007, 4.013, 14.658], [0.408, 8.825, 14.848], [-0.394, 3.22, 14.846], [2.789, 5.589, 14.894], [-2.782, 6.448, 14.898], [-7.204, 5.591, 16.166], [-0.807, 10.446, 16.172], [-3.988, 8.033, 16.256], [1.629, 7.243, 16.276], [-1.608, 4.804, 16.27], [-2.0, 2.016, 17.406], [-4.406, 5.223, 17.407], [1.218, 4.408, 17.438], [-1.199, 7.636, 17.45], [-3.585, 10.82, 17.402], [-0.771, 10.447, 18.637], [0.815, 1.588, 18.624], [-1.604, 4.813, 18.672], [-4.0, 8.021, 18.684], [1.616, 7.244, 18.68], [0.391, 8.827, 19.953], [-6.026, 3.993, 19.931], [-0.361, 3.214, 19.899], [-2.778, 6.422, 19.951], [2.798, 5.627, 19.93], [3.202, 8.406, 21.156], [-3.184, 3.609, 21.095], [-5.586, 6.832, 21.086], [-0.002, 6.043, 21.173], [-2.396, 9.2, 21.162]]}}], "notes_on_the_results": {"notes": ["in cells 1 and 2 the two interfaces together are rich in the semiconductor's anions, as the search could choose among a face's endings and add atoms; a real contact with fewer to draw on could have another barrier", "the chemical potentials given are in the middle of the range that the two crystals allow; the search could add or remove atoms at those, as if from a reservoir, and the interface energy includes what that gained; had the two crystals been their only source, with pure elements left over, the same cells would give about 0.9 J/m², or less if those elements reacted in turn", "at electron barriers under 0.22 eV the Fermi level is inside r²SCAN's own conduction band, whose electrons may hold the barrier up", "in 1 of its 2 cells the two crystals have mixed, so the interface isn't abrupt: the barrier there is that of the mixed layer found, and not of the contact's own crystal and face, and the interface energy includes the heat of that reaction, as far as this thin cell and short search let it go", "the calculated gap is 0.2 to 0.4 eV narrower than the measured one"]}, "run_times": ["structure search with the learned potential PET-MAD, 2 runs (108 to 138 atoms): 275 to 523 s each on 16 vCPUs (AMD EPYC, Intel Xeon).", "r²SCAN relaxation in our DFT code, 2 runs (108 to 138 atoms): 77 to 255 s each on 16 vCPUs (AMD EPYC).", "r²SCAN single point in our DFT code (108 atoms): 623 s on 16 vCPUs (AMD EPYC).", "r²SCAN single point in our DFT code (138 atoms): 299 s on 60 vCPUs (AMD EPYC)."]}